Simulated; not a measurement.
{"formula": "C5H7FO4", "space_group": "P2_1/c", "property": "electric field gradients and quadrupole couplings", "method": {"name": "r²SCAN+rVV10", "program": "dft", "known_error": "In our tests on 74 crystals, 83 quadrupole couplings of various elements lay typically 10% from the measured ones, and within 25% four times in five, though small ones can be far off."}, "notes": ["The gradients are for atoms at rest. Vzz is the tensor's principal value of largest size. A coupling is the size of eQVzz/h, for the isotope's tabulated quadrupole moment Q (Stone, IAEA, INDC(NDS)-0833, 2021). A site's number counts its element's sites in the structure's order.", "Our tests had no ²H. Where water or a CH₃, NH₃ or NH₄ group turns, a measured coupling is an average, and can be far smaller.", "The remaining notes are on the crystal's structure and ground state.", "In a crystal of molecules, the gap in r²SCAN+rVV10 was typically 35 to 45% narrower than by G₀W₀ in our tests."], "caution": "Some of these results are doubtful; see the notes after them.", "values": {"sites": {"C1": {"Vzz_1e21_V_per_m2": 4.95, "asymmetry": 0.32}, "C2": {"Vzz_1e21_V_per_m2": 3.22, "asymmetry": 0.81}, "C3": {"Vzz_1e21_V_per_m2": 3.27, "asymmetry": 0.78}, "C4": {"Vzz_1e21_V_per_m2": 5.45, "asymmetry": 0.07}, "C5": {"Vzz_1e21_V_per_m2": 5.43, "asymmetry": 0.1}, "H1": {"Vzz_1e21_V_per_m2": 2.46, "asymmetry": 0.1, "isotope": "2H", "quadrupole_coupling_size_MHz": 0.17, "highest_NQR_line_MHz": 0.131}, "H2": {"Vzz_1e21_V_per_m2": 2.76, "asymmetry": 0.1, "isotope": "2H", "quadrupole_coupling_size_MHz": 0.19, "highest_NQR_line_MHz": 0.148}, "H3": {"Vzz_1e21_V_per_m2": 2.74, "asymmetry": 0.1, "isotope": "2H", "quadrupole_coupling_size_MHz": 0.189, "highest_NQR_line_MHz": 0.146}, "H4": {"Vzz_1e21_V_per_m2": 2.72, "asymmetry": 0.11, "isotope": "2H", "quadrupole_coupling_size_MHz": 0.188, "highest_NQR_line_MHz": 0.146}, "H5": {"Vzz_1e21_V_per_m2": 2.7, "asymmetry": 0.08, "isotope": "2H", "quadrupole_coupling_size_MHz": 0.187, "highest_NQR_line_MHz": 0.144}, "H6": {"Vzz_1e21_V_per_m2": 2.67, "asymmetry": 0.1, "isotope": "2H", "quadrupole_coupling_size_MHz": 0.184, "highest_NQR_line_MHz": 0.143}, "H7": {"Vzz_1e21_V_per_m2": 2.68, "asymmetry": 0.09, "isotope": "2H", "quadrupole_coupling_size_MHz": 0.186, "highest_NQR_line_MHz": 0.143}, "O1": {"Vzz_1e21_V_per_m2": -14.0, "asymmetry": 0.09, "Vzz_axis": "at 89° to its shortest bond (to C)", "isotope": "17O", "quadrupole_coupling_size_MHz": 8.69, "highest_NQR_line_MHz": 2.6}, "O2": {"Vzz_1e21_V_per_m2": -14.3, "asymmetry": 0.03, "Vzz_axis": "at 89° to its shortest bond (to C)", "isotope": "17O", "quadrupole_coupling_size_MHz": 8.87, "highest_NQR_line_MHz": 2.66}, "O3": {"Vzz_1e21_V_per_m2": 15.4, "asymmetry": 0.33, "Vzz_axis": "at 33° to its shortest bond (to C)", "isotope": "17O", "quadrupole_coupling_size_MHz": 9.52, "highest_NQR_line_MHz": 2.8}, "O4": {"Vzz_1e21_V_per_m2": 15.5, "asymmetry": 0.31, "Vzz_axis": "at 33° to its shortest bond (to C)", "isotope": "17O", "quadrupole_coupling_size_MHz": 9.63, "highest_NQR_line_MHz": 2.83}, "F": {"Vzz_1e21_V_per_m2": 29.4, "asymmetry": 0.0}}}, "structure": {"cell": {"a": 6.057, "b": 10.38, "c": 9.189, "beta": 93.1}, "sites": [["C", "4e", 0.0136, 0.1208, 0.2381], ["C", "4e", 0.0679, 0.5007, 0.1849], ["C", "4e", 0.0777, 0.6373, 0.419], ["C", "4e", 0.3787, 0.1049, 0.6023], ["C", "4e", 0.4034, 0.6581, 0.5676], ["H", "4e", 0.0316, 0.7062, 0.1999], ["H", "4e", 0.3132, 0.1115, 0.4901], ["H", "4e", 0.3392, 0.1922, 0.661], ["H", "4e", 0.3427, 0.583, 0.6376], ["H", "4e", 0.3721, 0.7529, 0.6133], ["H", "4e", 0.4217, 0.1457, 0.9494], ["H", "4e", 0.4443, 0.5879, 0.8922], ["O", "4e", 0.0384, 0.1413, 0.9781], ["O", "4e", 0.0542, 0.5841, 0.8602], ["O", "4e", 0.2836, 0.5056, 0.1718], ["O", "4e", 0.2947, 0.648, 0.4239], ["F", "4e", 0.2406, 0.1143, 0.2381]], "relaxed_in": "r²SCAN+rVV10", "starting_structure": "a measured one from the Crystallography Open Database"}, "ground_state": {"method": "r²SCAN+rVV10", "program": "dft", "energy_above_hull_meV_per_atom": 251, "magnetic_order": "none"}, "notes_on_the_results": {"notes": ["By Löwdin's projections, O2's p orbital along the axis of Vzz holds 1.80 electrons, and the two across it 1.48 each on average; O3's p orbital along the axis of Vzz holds 1.28 electrons, and the two across it 1.70 each on average; O4's p orbital along the axis of Vzz holds 1.27 electrons, and the two across it 1.70 each on average. These counts move charge from anions to cations, so they compare only between sites with like neighbours, and to about 0.03 electron. In our tests such counts followed large changes of a gradient, but not always those of about 10%.", "Where the asymmetry is near 1, Vzz's sign and axis say little.", "The remaining notes are on the crystal's structure and ground state.", "Its volume ends 6% smaller than in the measured structure from which it began. The calculation leaves out thermal and zero-point expansion."]}, "run_times": {"this_property": ["r²SCAN+rVV10 single point with electric field gradients (68 atoms, 72 k-points): 13 s on 16 vCPUs (AMD EPYC).", "r²SCAN+rVV10 single point (68 atoms, 72 k-points): 55 s on 16 vCPUs (Intel Xeon).", "Together these used 18 vCPU-minutes."]}}